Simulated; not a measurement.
{"formula": "NdPdGa", "space_group": "Pnma", "property": "electric field gradients and quadrupole couplings", "method": {"name": "r²SCAN", "program": "our DFT code", "known_error": "In our tests on 74 crystals, 83 quadrupole couplings of various elements lay typically 10% from the measured ones, and within 25% four times in five, though small ones can be far off."}, "notes": ["The gradients are for atoms at rest. Vzz is the tensor's principal value of largest size. A coupling is the size of eQVzz/h, for the isotope's tabulated quadrupole moment Q (Stone, IAEA, INDC(NDS)-0833, 2021).", "The gradient at Pd is what is left of large parts that cancel. In our repeats of gradients over 0.3 × 10²¹ V/m² that passed our other checks, our DFT code's and VASP's sizes differed by over a quarter at 3 of 36 sites of Pd and 12 of 55 of Pt.", "In our tests on five metals of lanthanides with 4f in the core, each relaxed in both codes, our DFT code's and VASP's gradients at atoms other than the lanthanide and Pt differed by up to a quarter, and small ones and their asymmetries by more.", "Any hyperfine field from the 4f moments of Nd is left out.", "The remaining notes are on the crystal's structure and ground state.", "Nd is calculated as trivalent, with its 4f electrons held in the core, so their moment and levels are left out. Its PAW file is pslibrary's, regenerated with an added f projector that was set by agreement with VASP."], "caution": "Some of these results are doubtful; see the notes after them.", "values": {"sites": {"Nd": {"Vzz_1e21_V_per_m2": null}, "Pd": {"Vzz_1e21_V_per_m2": 12.0, "asymmetry": 0.15, "isotope": "105Pd", "quadrupole_coupling_size_MHz": 192, "highest_NQR_line_MHz": 57.3}, "Ga": {"Vzz_1e21_V_per_m2": 5.15, "asymmetry": 0.36, "Vzz_axis": "towards a neighbouring Pd", "isotope": "69Ga", "quadrupole_coupling_size_MHz": 21.3, "highest_NQR_line_MHz": 10.9}}}, "structure": {"cell": {"a": 7.188, "b": 4.557, "c": 7.642}, "sites": [["Nd", "4c", 0.0222, 0.25, 0.1973], ["Pd", "4c", 0.2921, 0.25, 0.9067], ["Ga", "4c", 0.1742, 0.25, 0.579]], "relaxed_in": "r²SCAN", "starting_structure": "a calculated one from the Materials Project"}, "ground_state": {"method": "r²SCAN", "program": "our DFT code", "energy_above_hull_meV_per_atom": 0, "magnetic_order_without_4f_moments": "none"}, "notes_on_the_results": {"notes": ["In 10²¹ V/m², Vzz comes out as +4.27 (asymmetry 0.47) at Nd. That isn't given as a value, since the 4f electrons are frozen as a round shell, which leaves out their own gradient.", "By Löwdin's projections, Ga's p orbital along the axis of Vzz holds 0.73 electrons, and the two across it 0.82 each on average. These counts move charge from anions to cations, so they compare only between sites with like neighbours, and to about 0.03 electron. In our tests an imbalance of under 0.2 electron followed the gradient poorly.", "At Pd, a coarser mesh of k-points may change the gradient by up to a quarter, or by 0.04 × 10²¹ V/m² where it is small.", "The remaining notes are on the crystal's structure and ground state.", "Learned potentials relaxed some other structures of this formula and put them higher, and DFT didn't calculate them, so one may still be lower."]}, "run_times": {"this_property": ["Our DFT code, r²SCAN single point with electric field gradients (12 atoms, 720 k-points): 21 s on 16 vCPUs (AMD EPYC).", "Our DFT code, r²SCAN single point with electric field gradients (12 atoms, 350 k-points): 35 s on 4 vCPUs (AMD EPYC).", "Our DFT code, r²SCAN single point (12 atoms, 350 k-points): 52 s on 4 vCPUs (AMD EPYC).", "Together these used 11 vCPU-minutes."]}}